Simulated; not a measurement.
{"formula": "UCo3B2", "space_group": "P6/mmm", "property": "optical response and colour of a metal", "method": {"name": "r²SCAN", "program": "dft", "known_error": "In our tests on 21 metals, its reflectance near 633 nm missed the measured one by 4 percentage points in the median, but by 19 to 28 in copper, TiN and AuAl₂, and in an earlier test by 38 in VN."}, "notes": ["The spectrum is that of independent particles, without local fields or spin–orbit coupling. The free electrons' damping isn't calculated, but taken as 0.1 eV. The transitions between bands are smeared by 0.1 eV, and their lifetimes, which would smooth peaks and dips, are left out.", "A reflectance is a flat surface's at normal incidence, and the colour is that of its mirror reflection in daylight. They and ε are means over polarisations. The film is free-standing and has that mean ε, and the sunlight is AM1.5G. The sphere is far smaller than the wavelength, and a value for a range is a mean over photon energy.", "These are the figures of the magnetic order that is given, and can change much with that order. The plasma energy and colour can be far off if the moments are false. Correlation, which makes the electrons of a narrow f band heavier, is left out, so the real plasma energies are probably lower. r²SCAN misplaces the f levels of uranium, so the transitions from or to them are unreliable.", "The lowest plasmon is taken as the first energy at which ε₁ rises through zero with an ε₂ under 2, or under 5 if that zero is sharp. The strongest peak of energy loss can lie far higher. Over 8 eV ε₁ often grazes zero, so the plasmon can be many eV wide, and another zero could have counted. Its energy hasn't been tested against measurement.", "The remaining notes are on the crystal's structure and ground state.", "A partly filled 5f shell has several states in r²SCAN, and a calculation can end in one that is up to 0.1 eV per atom above the lowest, with another gap and another ranking of the magnetic orders. In our tests, r²SCAN's volumes for metals with moments on uranium ran from 4% too small to 7% too large.", "DFT can miss strong correlation in the 5f bands of uranium, so the real states at the Fermi level may be quite different.", "r²SCAN can give a metal moments that are too large, or that the real one lacks, and can choose the wrong order."], "caution": "The crystal's structure or ground state is in some doubt; see the notes after the results.", "values": {"unscreened_plasma_energy_of_free_electrons_eV": 3.68, "least_unscreened_plasma_energy_over_polarisations_eV": 2.32, "polarisation_of_plasmon_and_onset": "along c", "lowest_plasmon_eV": 14.74, "interband_onset_eV": null, "reflectance_percent": {"450 nm": 57, "550 nm": 56, "633 nm": 58, "650 nm": 58}, "permittivity_at_633_nm": {"ε1": 2.0, "ε2": 27}, "interband_ε2": {"0.5 eV": 47, "0.75 eV": 41, "1 eV": 39, "1.25 eV": 39, "1.5 eV": 38, "2 eV": 26, "3 eV": 19, "5 eV": 9.6}, "colour_CIELAB": {"L*": 80, "a*": 1, "b*": 0, "C*": 1}, "sunlight_absorbed_by_an_opaque_piece_percent": 40, "daylight_through_a_10_nm_film_percent": 17, "width_of_hyperbolic_range_eV": 0.0, "absorption_of_a_small_sphere_in_water_um2_per_um3": {"400 to 700 nm": 11, "700 to 1350 nm": 3.3}, "mean_interband_ε2_from_800_to_2500_nm": 40}, "structure": {"cell": {"a": 4.954, "c": 3.005}, "sites": [["U", "1a", 0, 0, 0], ["Co", "3g", 0.5, 0, 0.5], ["B", "2c", "1/3", "2/3", 0]], "relaxed_in": "r²SCAN", "starting_structure": "a measured one from the Crystallography Open Database"}, "ground_state": {"method": "r²SCAN", "program": "dft", "energy_above_hull_meV_per_atom": 0, "magnetic_order": "ferromagnetic"}, "notes_on_the_results": {"notes": ["The free electrons' plasma energy is 3.68 eV (2.3 across c and 5.5 along c). The plasmon is given for light polarised along c, where the crystal conducts best. That polarisation's ε₁ first rises through zero at 0.77 eV, but with an ε₂ of 53 that is too damped to count as a plasmon. The lowest zero that is sharp, or has little loss, is the plasmon at 14.74 eV.", "For light polarised along c, the ε₂ of the transitions between bands is already over 1 at 0.3 eV, the lowest energy that is looked at, so no onset is given. A clear window, in which it stays under 1 just above the plasmon, is looked for only where the plasmon lies under 5 eV.", "At 633 nm, by axis, ε is 4.6 + 28i across c and −3.1 + 25i along c. Depending on the polarisation, it reflects 57% across c and 59% along c, a contrast of 2 points.", "The absorption of a small sphere of it in water has no strong, clear peak between 0.5 and 5 eV, but rises to 50 μm² per μm³ by 5 eV. The sphere's plasmon needs ε₁ near −3.5 and a small ε₂.", "From 6.49 eV to 8 eV, the highest that is looked at, ε₁ is negative for one polarisation and positive for another, and that is the widest of several such stretches. But to count as hyperbolic it has to be larger in size than ε₂ in both, and no such range is 0.05 eV wide. Within that stretch it comes nearest at 6.76 eV, where ε is 1.0 + 5.6i across c and −2.2 + 8.6i along c.", "The remaining notes are on the crystal's structure and ground state.", "The ground state's moments on uranium are the spins alone, without the orbital moments that spin–orbit coupling brings. The real moments on uranium, and their order, may be quite different, and in many such metals they vanish.", "Spin–orbit coupling takes the ground state's density of states at the Fermi level from 0.40 to 0.65 per eV per atom. So large a change may come from a sharp peak, and is then unreliable."]}, "run_times": {"this_property": ["r²SCAN single point with independent-particle optics (6 atoms, 2,304 k-points, 49 empty bands, spin-polarised): 11 min on 4 vCPUs (AMD EPYC)."]}}